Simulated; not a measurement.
{"formula": "Sc8Se3S4", "space_group": "C2/m", "property": "Bader charges", "method": {"name": "r²SCAN, with Bader's analysis of the density", "program": "our DFT code", "known_error": "In our tests on over 100 crystals, our DFT code's and VASP's mean charges of an element differed by 0.01 e in the median, and by about 0.3 e at most, in perchlorates, where our DFT code's match a calculation with all the electrons."}, "notes": ["Sites are numbered by element in the order of the structure's list, and are given only where an element's atoms differ by 0.05 e or more.", "A Bader charge is not an oxidation state: in a salt it's usually smaller, and in an alloy it also counts how the atoms share the space.", "Our own script averages the atoms' charges, and gives any maximum of the density on a bond between two like atoms of a non-metal or metalloid to those atoms.", "Electrons between the atoms, as in an electride, count as an atom's unless the density has a maximum there."], "structure": {"cell": {"a": 10.561, "b": 10.59, "c": 7.475, "beta": 135.01}, "sites": [["Sc", "4g", 0, 0.2639, 0], ["Sc", "4h", 0, 0.2592, 0.5], ["Sc", "4i", 0.266, 0, 0.0139], ["Sc", "4i", 0.2687, 0, 0.5204], ["Se", "2a", 0, 0, 0], ["Se", "4f", 0.25, 0.25, 0.5], ["S", "2b", 0, 0.5, 0], ["S", "2d", 0, 0.5, 0.5], ["S", "4e", 0.25, 0.25, 0]], "relaxed_in": "r²SCAN", "starting_structure": "a calculated one from the Alexandria database"}, "values": {"mean_charges_e": {"Sc": 1.48, "Se": -1.62, "S": -1.75}, "charges_of_unlike_sites_e": {"Sc1": 1.61, "Sc2": 1.44, "Sc3": 1.44, "Sc4": 1.42, "Se1": -1.53, "Se2": -1.66, "S1": -1.92, "S2": -1.72, "S3": -1.68}, "mean_basin_volumes_Å3": {"Sc": 13.2, "Se": 29.0, "S": 25.8}}, "ground_state": {"method": "r²SCAN", "program": "our DFT code", "energy_above_hull_meV_per_atom": 71, "magnetic_order": "none"}, "run_times": {"this_property": ["Our DFT code, r²SCAN single point with Bader charges (15 atoms, 300 k-points): 45 s on 16 vCPUs (Intel Xeon)."]}}